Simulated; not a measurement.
{"pair": "Ti–As", "atomic_numbers": [22, 33], "series": ["Short-range repulsion between Ti and another atom", "Short-range repulsion between As and another atom"], "about": "The energy of two neutral atoms as they're pushed together, over that of the separate atoms in the same method. It sets how an ion scatters and slows in plasma etching, sputtering and implantation. Each value is that of the lowest electronic state found with the nuclei at rest. A real collision can be too fast to stay in that state, and can eject electrons, and in a solid the neighbours change the last few eV.", "method": "All-electron calculations in PySCF, spin-unrestricted, with scalar relativity (spin-free X2C), Gaussian nuclei, density fitting and no spin–orbit coupling. The basis is Dyall's uncontracted all-electron triple-zeta one, to which we added even-tempered diffuse functions, and d and f functions in its gaps. It has no counterpoise correction. Of the functionals, r²SCAN is the main one, and only ωB97M-V has a term for dispersion.", "search": "At each distance r²SCAN searched the spins and the numbers of filled σ, π, δ and φ orbitals, in the like double-zeta basis, with real orbitals and the symmetry C2v. It moved one electron at a time, tried the neighbouring distances' configurations and orbitals, and tried opposite spins on the two atoms. The other methods ranked up to twelve of its configurations within 2 eV of its lowest, in that basis. Its own lowest few and each of theirs were then run in the triple-zeta basis, where each method gives its lowest. They all start from r²SCAN's orbitals, so they can miss a state that it puts higher or lacks, as where Hartree–Fock would part the two spins further, or slide into another of the same symmetry. No solution's stability was tested, so one may be a saddle point, and too high. For each free atom, up to eight within 2 eV were run in every method. A d-block atom was also run from every high-spin filling of its s and d orbitals, and of their hybrids. Under about 100 eV, Hartree–Fock then made a like search of its own for the pair, and gives the lower of its two results. MP2 and CCSD(T) weren't run on that search's states.", "correlated_methods": "CCSD(T) is unrestricted MP2 in the triple-zeta basis, plus the difference between CCSD(T) and MP2 in the double-zeta one, without its highest empty orbitals. For the pair it's the lowest over the configurations that are lowest in r²SCAN, ωB97M-V or MP2. A run with an amplitude over 0.6 has broken down, and isn't counted, for the pair or for an atom. CCSD(T) also needs the same Hartree–Fock determinant in both bases. So under 100 eV it isn't given where a jump in the difference between their MP2 correlation energies suggests otherwise, as at about 0.2% of points. MP2 and CCSD(T) correlate the outer 35 of the 55 electrons, and are given only at distances where a gap still lies between those and the rest. In MP2 tests of four heavy pairs that freeze shallow shells, that raised the repulsion by up to 4% at 20 to 110 eV, and by up to 16% at a few eV.", "formulas": "ZBL, Kr–C and Molière aren't calculations of this pair. They're the general screened Coulomb formulas that simulators of sputtering and implantation use, with the last two on Firsov's screening length, as in SDTrimSP's manual (Mutzke et al., report IPP 2019-02).", "numerical_checks": "A sample of 89 pairs was searched again, about twice as widely. Atoms with open d shells are the hardest to search, and there is one such atom in 39 of those pairs, and two in 14. Of the sample's 1845 distances, the second search was over 0.05 eV lower at 5 (at worst by 0.08 eV, for Mg–La at 2.2 Å, or 4% of its energy of 2.11 eV), and the first at 4 (at worst by 0.12 eV, for Br–Zr at 2 Å, or 7.1% of its energy of -1.67 eV). At 24 test geometries of 12 pairs, a much finer grid, exact integrals on the same density, and dropping fewer nearly dependent functions each moved r²SCAN's repulsion by at most 0.004 eV, and at most 0.7%.", "lab_check": "This sort of pair hasn't been checked against measurements, which we have only for pairs of noble gases. Pairs of noble gases missed our check against 26 curves of 14 pairs, which were fitted to the scattering of fast beams between 1954 and 1974, and mostly come from one review (Leonas, Sov. Phys. Usp. 15, 266 (1973)). At the middles of those curves, from 0.4 to 78 eV, r²SCAN's closest approach is off by a mean 5.4% (the mark was 5%, the signed mean is +3.7% and the worst 13%), CCSD(T)'s by 5.4% and the ZBL formula's by 9.7%. In its changes between pairs, of a mean 0.61 Å, r²SCAN is off by 21% (the mark was a third), with the right sign in 219 of the 222 over 0.1 Å.", "doubts": ["CCSD(T) puts the free Ti atom's configuration that is lowest in r²SCAN 0.9 eV over another. So the two methods' curves end in unlike atoms, and r²SCAN's last few eV are less sure, as are the formulas' errors against them.", "Some of these results are doubtful; see the notes after them."], "free_atoms_in_r²SCAN": {"Ti": {"spin": 4, "highest_filled_level_eV": -2.77, "spin_in_other_methods": {"PBE0": 2, "ωB97M-V": 2, "Hartree–Fock": 2, "MP2": 2, "CCSD(T)": 2}}, "As": {"spin": 3, "highest_filled_level_eV": -6.31}}, "energies_eV": [{"distance_Å": 0.25, "r²SCAN": 7867.7, "LDA": 7848.9, "PBE0": 7864.2, "ωB97M-V": 7868.6, "Hartree–Fock": 7877.4, "MP2": 7870.9, "CCSD(T)": 7872.0, "ZBL": 7917.3, "Kr–C": 7948.7, "Molière": 7895.1}, {"distance_Å": 0.3, "r²SCAN": 5113.3, "LDA": 5097.4, "PBE0": 5110.6, "ωB97M-V": 5114.4, "Hartree–Fock": 5122.5, "MP2": 5115.7, "CCSD(T)": 5116.8, "ZBL": 5161.5, "Kr–C": 5232.9, "Molière": 5362.2}, {"distance_Å": 0.35, "r²SCAN": 3519.3, "LDA": 3505.3, "PBE0": 3516.9, "ωB97M-V": 3520.3, "Hartree–Fock": 3527.6, "MP2": 3521.9, "CCSD(T)": 3522.7, "ZBL": 3510.2, "Kr–C": 3585.9, "Molière": 3812.3}, {"distance_Å": 0.4, "r²SCAN": 2507.2, "LDA": 2494.8, "PBE0": 2505.9, "ωB97M-V": 2508.6, "Hartree–Fock": 2518.5, "MP2": 2510.3, "CCSD(T)": 2511.6, "ZBL": 2467.4, "Kr–C": 2533.4, "Molière": 2800.1}, {"distance_Å": 0.45, "r²SCAN": 1750.9, "LDA": 1741.6, "PBE0": 1749.5, "ωB97M-V": 1751.7, "Hartree–Fock": 1756.7, "MP2": 1751.8, "CCSD(T)": 1752.6, "ZBL": 1781.2, "Kr–C": 1833.9, "Molière": 2105.8}, {"distance_Å": 0.5, "r²SCAN": 1247.6, "LDA": 1239.7, "PBE0": 1246.6, "ωB97M-V": 1248.5, "Hartree–Fock": 1253.1, "MP2": 1247.9, "CCSD(T)": 1248.9, "ZBL": 1314.2, "Kr–C": 1354.5, "Molière": 1611.8}, {"distance_Å": 0.6, "r²SCAN": 686.3, "LDA": 680.4, "PBE0": 685.9, "ωB97M-V": 687.3, "Hartree–Fock": 691.6, "MP2": 686.4, "CCSD(T)": 687.5, "ZBL": 753.3, "Kr–C": 775.8, "Molière": 979.9}, {"distance_Å": 0.7, "r²SCAN": 414.2, "LDA": 409.3, "PBE0": 414.1, "ωB97M-V": 415.2, "Hartree–Fock": 420.3, "MP2": 414.3, "CCSD(T)": 415.6, "ZBL": 454.8, "Kr–C": 467.7, "Molière": 616.3}, {"distance_Å": 0.8, "r²SCAN": 262.9, "LDA": 258.6, "PBE0": 263.1, "ωB97M-V": 264.1, "Hartree–Fock": 270.2, "MP2": 263.2, "CCSD(T)": 264.8, "ZBL": 285.4, "Kr–C": 293.1, "Molière": 396.6}, {"distance_Å": 0.9, "r²SCAN": 168.7, "LDA": 164.6, "PBE0": 169.0, "ωB97M-V": 169.8, "Hartree–Fock": 176.7, "MP2": 168.6, "CCSD(T)": 170.5, "ZBL": 184.6, "Kr–C": 189.2, "Molière": 259.5}, {"distance_Å": 1.0, "r²SCAN": 107.6, "LDA": 104.0, "PBE0": 107.9, "ωB97M-V": 108.9, "Hartree–Fock": 114.5, "MP2": 107.6, "CCSD(T)": 109.3, "ZBL": 122.3, "Kr–C": 124.9, "Molière": 172.0}, {"distance_Å": 1.1, "r²SCAN": 68.1, "LDA": 64.93, "PBE0": 68.44, "ωB97M-V": 69.28, "Hartree–Fock": 74.61, "MP2": 68.42, "CCSD(T)": 69.61, "ZBL": 82.7, "Kr–C": 83.97, "Molière": 115.1}, {"distance_Å": 1.2, "r²SCAN": 43.37, "LDA": 40.54, "PBE0": 43.74, "ωB97M-V": 44.45, "Hartree–Fock": 49.56, "MP2": 43.72, "CCSD(T)": 44.78, "ZBL": 56.94, "Kr–C": 57.23, "Molière": 77.74}, {"distance_Å": 1.3, "r²SCAN": 27.64, "LDA": 25.35, "PBE0": 28.0, "ωB97M-V": 28.66, "Hartree–Fock": 32.78, "MP2": 27.77, "CCSD(T)": 28.88, "ZBL": 39.85, "Kr–C": 39.43, "Molière": 52.85}, {"distance_Å": 1.4, "r²SCAN": 17.1, "LDA": 15.01, "PBE0": 17.44, "ωB97M-V": 18.08, "Hartree–Fock": 21.96, "MP2": 17.53, "CCSD(T)": 18.26, "ZBL": 28.31, "Kr–C": 27.4, "Molière": 36.15}, {"distance_Å": 1.5, "r²SCAN": 10.21, "LDA": 8.273, "PBE0": 10.53, "ωB97M-V": 11.16, "Hartree–Fock": 14.86, "MP2": 10.71, "CCSD(T)": 11.31, "ZBL": 20.38, "Kr–C": 19.18, "Molière": 24.85}, {"distance_Å": 1.6, "r²SCAN": 5.635, "LDA": 3.377, "PBE0": 5.873, "ωB97M-V": 6.329, "Hartree–Fock": 10.1, "MP2": 6.103, "CCSD(T)": 6.315, "ZBL": 14.86, "Kr–C": 13.5, "Molière": 17.16}, {"distance_Å": 1.8, "r²SCAN": 0.163, "LDA": -1.982, "PBE0": 0.346, "ωB97M-V": 0.875, "Hartree–Fock": 4.678, "MP2": 1.293, "CCSD(T)": 0.747, "ZBL": 8.175, "Kr–C": 6.784, "Molière": 8.274}, {"distance_Å": 2.0, "r²SCAN": -1.971, "LDA": -3.913, "PBE0": -1.695, "ωB97M-V": -1.128, "Hartree–Fock": 2.023, "MP2": -0.964, "CCSD(T)": -1.517, "ZBL": 4.675, "Kr–C": 3.458, "Molière": 4.04}], "closest_approach": {"about": "The turning point of a head-on collision with that energy in the centre-of-mass frame, by interpolating each method's energies.", "values": [{"energy_eV": 1, "distance_Å": {"r²SCAN": 1.754, "LDA": 1.667, "PBE0": 1.763, "ωB97M-V": 1.792, "MP2": 1.818, "CCSD(T)": 1.786, "ZBL": 2.614, "Kr–C": 2.377, "Molière": 2.397}, "formulas'_errors_in_%_of_r²SCAN's_distance": {"ZBL": 49.0, "Kr–C": 35.5, "Molière": 36.6}, "of_the_methods_but_Hartree–Fock": {"spread_in_%_of_r²SCAN's_distance": 8.6, "against_ZBL": "all stop the atoms closer together"}}, {"energy_eV": 3, "distance_Å": {"r²SCAN": 1.676, "LDA": 1.61, "PBE0": 1.682, "ωB97M-V": 1.699, "Hartree–Fock": 1.908, "MP2": 1.711, "CCSD(T)": 1.697, "ZBL": 2.168, "Kr–C": 2.043, "Molière": 2.084}, "formulas'_errors_in_%_of_r²SCAN's_distance": {"ZBL": 29.4, "Kr–C": 21.9, "Molière": 24.4}, "of_the_methods_but_Hartree–Fock": {"spread_in_%_of_r²SCAN's_distance": 6.0, "against_ZBL": "all stop the atoms closer together"}}, {"energy_eV": 10, "distance_Å": {"r²SCAN": 1.504, "LDA": 1.471, "PBE0": 1.51, "ωB97M-V": 1.521, "Hartree–Fock": 1.603, "MP2": 1.513, "CCSD(T)": 1.523, "ZBL": 1.731, "Kr–C": 1.687, "Molière": 1.748}, "formulas'_errors_in_%_of_r²SCAN's_distance": {"ZBL": 15.1, "Kr–C": 12.2, "Molière": 16.2}, "of_the_methods_but_Hartree–Fock": {"spread_in_%_of_r²SCAN's_distance": 3.5, "against_ZBL": "all stop the atoms closer together"}}, {"energy_eV": 30, "distance_Å": {"r²SCAN": 1.282, "LDA": 1.265, "PBE0": 1.285, "ωB97M-V": 1.29, "Hartree–Fock": 1.322, "MP2": 1.283, "CCSD(T)": 1.291, "ZBL": 1.383, "Kr–C": 1.375, "Molière": 1.45}, "formulas'_errors_in_%_of_r²SCAN's_distance": {"ZBL": 7.8, "Kr–C": 7.2, "Molière": 13.1}, "of_the_methods_but_Hartree–Fock": {"spread_in_%_of_r²SCAN's_distance": 2.1, "against_ZBL": "all stop the atoms closer together"}}, {"energy_eV": 100, "distance_Å": {"r²SCAN": 1.016, "LDA": 1.009, "PBE0": 1.017, "ωB97M-V": 1.019, "Hartree–Fock": 1.031, "MP2": 1.016, "CCSD(T)": 1.02, "ZBL": 1.051, "Kr–C": 1.056, "Molière": 1.136}, "formulas'_errors_in_%_of_r²SCAN's_distance": {"ZBL": 3.4, "Kr–C": 3.9, "Molière": 11.8}, "of_the_methods_but_Hartree–Fock": {"spread_in_%_of_r²SCAN's_distance": 1.1, "against_ZBL": "all stop the atoms closer together"}}, {"energy_eV": 300, "distance_Å": {"r²SCAN": 0.77, "LDA": 0.767, "PBE0": 0.771, "ωB97M-V": 0.771, "Hartree–Fock": 0.776, "MP2": 0.771, "CCSD(T)": 0.772, "ZBL": 0.789, "Kr–C": 0.795, "Molière": 0.865}, "formulas'_errors_in_%_of_r²SCAN's_distance": {"ZBL": 2.4, "Kr–C": 3.2, "Molière": 12.3}, "of_the_methods_but_Hartree–Fock": {"spread_in_%_of_r²SCAN's_distance": 0.6, "against_ZBL": "all stop the atoms closer together"}}, {"energy_eV": 1000, "distance_Å": {"r²SCAN": 0.535, "LDA": 0.534, "PBE0": 0.535, "ωB97M-V": 0.535, "Hartree–Fock": 0.536, "MP2": 0.535, "CCSD(T)": 0.535, "ZBL": 0.548, "Kr–C": 0.553, "Molière": 0.596}, "formulas'_errors_in_%_of_r²SCAN's_distance": {"ZBL": 2.4, "Kr–C": 3.4, "Molière": 11.3}, "of_the_methods_but_Hartree–Fock": {"spread_in_%_of_r²SCAN's_distance": 0.3, "against_ZBL": "all stop the atoms closer together"}}, {"energy_eV": 3000, "distance_Å": {"r²SCAN": 0.3734, "LDA": 0.3727, "PBE0": 0.3733, "ωB97M-V": 0.3735, "Hartree–Fock": 0.3739, "MP2": 0.3736, "CCSD(T)": 0.3736, "ZBL": 0.3718, "Kr–C": 0.3752, "Molière": 0.3884}, "formulas'_errors_in_%_of_r²SCAN's_distance": {"ZBL": -0.4, "Kr–C": 0.5, "Molière": 4.0}, "of_the_methods_but_Hartree–Fock": {"spread_in_%_of_r²SCAN's_distance": 0.2, "against_ZBL": "all stop the atoms farther apart"}}]}, "momentum_transfer_cross_section": {"about": "The classical scattering integral of 1 − cos θ over the impact area, at that energy in the centre-of-mass frame, by our own quadrature. A calculated curve counts only where it's positive, so the pair's attraction is left out. The nuclear stopping is the energy that the moving atom loses to one at rest, integrated over the impact area, and so is that area times half its loss in a head-on collision. It's for the elements' mean masses, and leaves out electronic stopping.", "values": [{"energy_eV": 100, "area_Å²": {"r²SCAN": 3.79, "LDA": 3.73, "PBE0": 3.8, "ωB97M-V": 3.82, "MP2": 3.79, "CCSD(T)": 3.83, "ZBL": 4.11, "Kr–C": 4.14, "Molière": 4.72}, "formulas'_errors_in_%_of_r²SCAN's_area": {"ZBL": 8.4, "Kr–C": 9.1, "Molière": 24.5}, "nuclear_stopping": {"Ti on As": {"energy_in_the_laboratory_eV": 164, "eV_Å²": {"r²SCAN": 296.0, "ZBL": 320.0}}, "As on Ti": {"energy_in_the_laboratory_eV": 257, "eV_Å²": {"r²SCAN": 463.0, "ZBL": 501.0}}}}, {"energy_eV": 300, "area_Å²": {"r²SCAN": 2.3, "LDA": 2.28, "PBE0": 2.3, "ωB97M-V": 2.3, "MP2": 2.3, "CCSD(T)": 2.31, "ZBL": 2.39, "Kr–C": 2.43, "Molière": 2.86}, "formulas'_errors_in_%_of_r²SCAN's_area": {"ZBL": 4.0, "Kr–C": 5.6, "Molière": 24.3}, "nuclear_stopping": {"Ti on As": {"energy_in_the_laboratory_eV": 492, "eV_Å²": {"r²SCAN": 537.0, "ZBL": 559.0}}, "As on Ti": {"energy_in_the_laboratory_eV": 770, "eV_Å²": {"r²SCAN": 841.0, "ZBL": 875.0}}}}, {"energy_eV": 1000, "area_Å²": {"r²SCAN": 1.15, "LDA": 1.14, "PBE0": 1.14, "ωB97M-V": 1.15, "MP2": 1.15, "CCSD(T)": 1.15, "ZBL": 1.2, "Kr–C": 1.23, "Molière": 1.45}, "formulas'_errors_in_%_of_r²SCAN's_area": {"ZBL": 5.0, "Kr–C": 7.0, "Molière": 26.3}, "nuclear_stopping": {"Ti on As": {"energy_in_the_laboratory_eV": 1639, "eV_Å²": {"r²SCAN": 893.0, "ZBL": 938.0}}, "As on Ti": {"energy_in_the_laboratory_eV": 2565, "eV_Å²": {"r²SCAN": 1400.0, "ZBL": 1470.0}}}}, {"energy_eV": 3000, "area_Å²": {"r²SCAN": 0.576, "LDA": 0.574, "PBE0": 0.576, "ωB97M-V": 0.576, "MP2": 0.577, "CCSD(T)": 0.577, "ZBL": 0.582, "Kr–C": 0.595, "Molière": 0.666}, "formulas'_errors_in_%_of_r²SCAN's_area": {"ZBL": 1.1, "Kr–C": 3.2, "Molière": 15.6}, "nuclear_stopping": {"Ti on As": {"energy_in_the_laboratory_eV": 4917, "eV_Å²": {"r²SCAN": 1350.0, "ZBL": 1360.0}}, "As on Ti": {"energy_in_the_laboratory_eV": 7696, "eV_Å²": {"r²SCAN": 2110.0, "ZBL": 2130.0}}}}]}, "electronic_states": {"about": "In r²SCAN. The screening is the energy as a share of the bare nuclei's repulsion. The spin is the excess of electrons with one spin over those with the other, or 2S. Where S² is well over S(S + 1), the determinant mixes several spin states, and its spin needn't be the true ground state's. Other methods' spins are given where their lowest configuration's differs. A dipole is positive if the second atom's end is. The next configuration's energy is over the lowest's, and is given only where one that was run lies within 1 eV. It has to differ in its numbers of σ, π, δ or φ electrons, or of doubly filled orbitals.", "values": [{"distance_Å": 0.25, "screening": 0.188, "electrons": "23 σ, 24 π, 8 δ", "spin": 1, "S²": 0.75, "highest_filled_level_eV": -5.04, "dipole_D": 0.02, "starts_tried": 4}, {"distance_Å": 0.3, "screening": 0.147, "electrons": "23 σ, 24 π, 8 δ", "spin": 1, "S²": 0.76, "highest_filled_level_eV": -4.55, "dipole_D": -0.31, "starts_tried": 5}, {"distance_Å": 0.35, "screening": 0.118, "electrons": "23 σ, 24 π, 8 δ", "spin": 1, "S²": 0.76, "highest_filled_level_eV": -4.22, "dipole_D": -1.14, "starts_tried": 7}, {"distance_Å": 0.4, "screening": 0.0959, "electrons": "23 σ, 24 π, 8 δ", "spin": 1, "S²": 0.75, "highest_filled_level_eV": -5.64, "dipole_D": -2.43, "starts_tried": 8}, {"distance_Å": 0.45, "screening": 0.0754, "electrons": "24 σ, 24 π, 7 δ", "spin": 1, "S²": 0.75, "highest_filled_level_eV": -5.03, "dipole_D": -4.03, "next_configuration_eV": 0.37, "starts_tried": 17}, {"distance_Å": 0.5, "screening": 0.0597, "electrons": "24 σ, 23 π, 8 δ", "spin": 1, "S²": 0.76, "highest_filled_level_eV": -4.26, "dipole_D": -2.88, "next_configuration_eV": 0.75, "starts_tried": 15}, {"distance_Å": 0.6, "screening": 0.0394, "electrons": "24 σ, 23 π, 8 δ", "spin": 1, "S²": 0.76, "highest_filled_level_eV": -4.01, "dipole_D": -3.31, "starts_tried": 14}, {"distance_Å": 0.7, "screening": 0.0277, "electrons": "24 σ, 23 π, 8 δ", "spin": 1, "S²": 0.76, "highest_filled_level_eV": -4.16, "dipole_D": -3.47, "next_configuration_eV": 0.48, "starts_tried": 15}, {"distance_Å": 0.8, "screening": 0.0201, "electrons": "24 σ, 24 π, 7 δ", "spin": 1, "S²": 0.75, "highest_filled_level_eV": -4.53, "dipole_D": -4.5, "starts_tried": 14}, {"distance_Å": 0.9, "screening": 0.0145, "electrons": "24 σ, 24 π, 7 δ", "spin": 1, "S²": 0.75, "highest_filled_level_eV": -3.05, "dipole_D": -3.9, "next_configuration_eV": 0.94, "starts_tried": 15}, {"distance_Å": 1.0, "screening": 0.0103, "electrons": "25 σ, 24 π, 6 δ", "spin": 3, "S²": 3.76, "highest_filled_level_eV": -3.57, "dipole_D": -0.26, "spin_in_other_methods": {"MP2": 1}, "next_configuration_eV": 0.42, "starts_tried": 20}, {"distance_Å": 1.1, "screening": 0.00717, "electrons": "25 σ, 24 π, 6 δ", "spin": 3, "S²": 3.76, "highest_filled_level_eV": -3.68, "dipole_D": -1.16, "starts_tried": 15}, {"distance_Å": 1.2, "screening": 0.00498, "electrons": "25 σ, 24 π, 6 δ", "spin": 3, "S²": 3.76, "highest_filled_level_eV": -3.25, "dipole_D": -1.8, "next_configuration_eV": 0.78, "starts_tried": 30}, {"distance_Å": 1.3, "screening": 0.00344, "electrons": "26 σ, 24 π, 5 δ", "spin": 3, "S²": 3.76, "highest_filled_level_eV": -3.56, "dipole_D": 0.35, "next_configuration_eV": 0.34, "starts_tried": 39}, {"distance_Å": 1.4, "screening": 0.00229, "electrons": "26 σ, 24 π, 5 δ", "spin": 3, "S²": 3.76, "highest_filled_level_eV": -3.94, "dipole_D": -0.65, "starts_tried": 33}, {"distance_Å": 1.5, "screening": 0.00146, "electrons": "26 σ, 24 π, 5 δ", "spin": 3, "S²": 3.76, "highest_filled_level_eV": -3.84, "dipole_D": -1.46, "spin_in_other_methods": {"MP2": 1}, "next_configuration_eV": 0.74, "starts_tried": 31}, {"distance_Å": 1.6, "screening": 0.000862, "electrons": "26 σ, 24 π, 5 δ", "spin": 3, "S²": 3.77, "highest_filled_level_eV": -3.76, "dipole_D": -2.08, "spin_in_other_methods": {"LDA": 1, "PBE0": 1, "ωB97M-V": 1, "MP2": 1, "CCSD(T)": 1}, "next_configuration_eV": 0.09, "starts_tried": 36}, {"distance_Å": 1.8, "screening": 2.81e-05, "electrons": "27 σ, 24 π, 4 δ", "spin": 1, "S²": 0.77, "highest_filled_level_eV": -4.4, "dipole_D": -3.9, "spin_in_other_methods": {"Hartree–Fock": 3, "MP2": 3}, "next_configuration_eV": 0.29, "starts_tried": 33}, {"distance_Å": 2.0, "screening": -0.000377, "electrons": "27 σ, 24 π, 4 δ", "spin": 1, "S²": 0.81, "highest_filled_level_eV": -4.49, "dipole_D": -4.9, "next_configuration_eV": 0.15, "starts_tried": 34}]}, "convergence_with_the_basis": [{"distance_Å": 0.4, "r²SCAN_eV": {"double_zeta": 2532.9, "triple_zeta": 2507.2, "quadruple_zeta": 2505.2}, "triple_over_quadruple_in_%": 0.1}, {"distance_Å": 0.8, "r²SCAN_eV": {"double_zeta": 266.7, "triple_zeta": 262.9, "quadruple_zeta": 262.2}, "triple_over_quadruple_in_%": 0.3}, {"distance_Å": 1.3, "r²SCAN_eV": {"double_zeta": 27.77, "triple_zeta": 27.64, "quadruple_zeta": 27.6}, "triple_over_quadruple_in_%": 0.2}, {"distance_Å": 1.6, "r²SCAN_eV": {"double_zeta": 5.612, "triple_zeta": 5.635, "quadruple_zeta": 5.626}, "triple_over_quadruple_in_%": 0.2}], "against_VASP": {"about": "How close VASP's PAW files can come. These are other runs than those above: r²SCAN without spin and with Fermi smearing of 0.3 eV, for the pair and its atoms, so that both codes treat spin and occupations alike. The values are free energies. VASP had its PBE-made files, a cubic box of 11 Å and the stated cutoff. Its error is against PySCF with all electrons, and includes those of its frozen cores, its overlapping spheres, its cutoff and its box, and that of PySCF's basis. The box's reached 3.5% in tests with Cs, at 3 eV. VASP's error is given as a percentage only where the all-electron repulsion is over 3 eV. A null is a run that didn't converge or finish, as VASP's may not where its spheres overlap far.", "values": [{"distance_Å": 0.9, "all_electrons_eV": 166.7, "VASP_eV": {"Ti and As at 400 eV": 56.56, "Ti_pv and As_d at 400 eV": 180.1, "Ti_sv_GW and As_sv_GW at 900 eV": 190.3}, "error_in_%": {"Ti and As at 400 eV": -66.1, "Ti_pv and As_d at 400 eV": 8.0, "Ti_sv_GW and As_sv_GW at 900 eV": 14.2}}, {"distance_Å": 1.0, "all_electrons_eV": 105.8, "VASP_eV": {"Ti and As at 400 eV": 41.58, "Ti_pv and As_d at 400 eV": 105.0, "Ti_sv_GW and As_sv_GW at 900 eV": 111.3}, "error_in_%": {"Ti and As at 400 eV": -60.7, "Ti_pv and As_d at 400 eV": -0.8, "Ti_sv_GW and As_sv_GW at 900 eV": 5.2}}, {"distance_Å": 1.1, "all_electrons_eV": 66.84, "VASP_eV": {"Ti and As at 400 eV": 30.85, "Ti_pv and As_d at 400 eV": 60.8, "Ti_sv_GW and As_sv_GW at 900 eV": 67.32}, "error_in_%": {"Ti and As at 400 eV": -53.9, "Ti_pv and As_d at 400 eV": -9.0, "Ti_sv_GW and As_sv_GW at 900 eV": 0.7}}, {"distance_Å": 1.2, "all_electrons_eV": 42.08, "VASP_eV": {"Ti and As at 400 eV": 22.84, "Ti_pv and As_d at 400 eV": 35.52, "Ti_sv_GW and As_sv_GW at 900 eV": 41.78}, "error_in_%": {"Ti and As at 400 eV": -45.7, "Ti_pv and As_d at 400 eV": -15.6, "Ti_sv_GW and As_sv_GW at 900 eV": -0.7}}, {"distance_Å": 1.3, "all_electrons_eV": 26.26, "VASP_eV": {"Ti and As at 400 eV": 16.6, "Ti_pv and As_d at 400 eV": 21.23, "Ti_sv_GW and As_sv_GW at 900 eV": 26.11}, "error_in_%": {"Ti and As at 400 eV": -36.8, "Ti_pv and As_d at 400 eV": -19.2, "Ti_sv_GW and As_sv_GW at 900 eV": -0.6}}, {"distance_Å": 1.4, "all_electrons_eV": 15.78, "VASP_eV": {"Ti and As at 400 eV": 11.44, "Ti_pv and As_d at 400 eV": 12.75, "Ti_sv_GW and As_sv_GW at 900 eV": 15.77}, "error_in_%": {"Ti and As at 400 eV": -27.5, "Ti_pv and As_d at 400 eV": -19.2, "Ti_sv_GW and As_sv_GW at 900 eV": -0.1}}, {"distance_Å": 1.5, "all_electrons_eV": 8.55, "VASP_eV": {"Ti and As at 400 eV": 7.0, "Ti_pv and As_d at 400 eV": 7.166, "Ti_sv_GW and As_sv_GW at 900 eV": 8.572}, "error_in_%": {"Ti and As at 400 eV": -18.1, "Ti_pv and As_d at 400 eV": -16.2, "Ti_sv_GW and As_sv_GW at 900 eV": 0.3}}, {"distance_Å": 1.6, "all_electrons_eV": 3.563, "VASP_eV": {"Ti and As at 400 eV": 3.222, "Ti_pv and As_d at 400 eV": 3.152, "Ti_sv_GW and As_sv_GW at 900 eV": 3.585}, "error_in_%": {"Ti and As at 400 eV": -9.6, "Ti_pv and As_d at 400 eV": -11.5, "Ti_sv_GW and As_sv_GW at 900 eV": 0.6}}, {"distance_Å": 1.8, "all_electrons_eV": -1.976, "VASP_eV": {"Ti and As at 400 eV": -1.883, "Ti_pv and As_d at 400 eV": -1.863, "Ti_sv_GW and As_sv_GW at 900 eV": -1.96}}, {"distance_Å": 2.0, "all_electrons_eV": -4.09, "VASP_eV": {"Ti and As at 400 eV": -4.073, "Ti_pv and As_d at 400 eV": -4.008, "Ti_sv_GW and As_sv_GW at 900 eV": -4.073}}, {"distance_Å": 2.2, "all_electrons_eV": -4.537, "VASP_eV": {"Ti and As at 400 eV": -4.55, "Ti_pv and As_d at 400 eV": -4.489, "Ti_sv_GW and As_sv_GW at 900 eV": -4.52}}]}, "notes_on_the_results": {"doubts": ["At 1.2, 1.6, 2 Å a coupled-cluster amplitude is over 0.25, so one determinant describes the pair poorly, and MP2 and CCSD(T) are less sure there."]}, "run_times": ["a free atom's levels in PySCF, in r²SCAN and then Hartree–Fock, to choose its frozen core, 2 runs (1 atoms): 3 to 5 s each on 16 vCPUs (AMD EPYC, Intel Xeon).", "all-electron runs of a free atom in PySCF: a search of its configurations in r²SCAN, and then LDA, PBE0, ωB97M-V, Hartree–Fock, MP2 and CCSD(T), 2 runs (1 atoms): 35 to 135 s each on 16 vCPUs (AMD EPYC).", "all-electron runs of the pair at each distance in PySCF: a search of its configurations in r²SCAN, and then LDA, PBE0, ωB97M-V, Hartree–Fock, MP2 and CCSD(T) (2 atoms): 5,848 s on 32 vCPUs (AMD EPYC).", "a search of the pair's configurations, in all-electron Hartree–Fock in PySCF (2 atoms): 1,517 s on 16 vCPUs (Intel Xeon).", "all-electron runs of a free atom in PySCF, from each high-spin filling of its s and d orbitals: r²SCAN, LDA, PBE0, ωB97M-V, Hartree–Fock, MP2 and CCSD(T) (1 atoms): 83 s on 16 vCPUs (Intel Xeon).", "all-electron r²SCAN single points without spin in PySCF, of the pair and its atoms (2 atoms): 232 s on 16 vCPUs (AMD EPYC)."]}